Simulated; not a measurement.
{"fragment": "Ir(EtCp)(cod)", "formula": "IrC15H21", "covered_by": "O*, 12 in the cell, or 7.4 a nm²", "abbreviations": {"EtCp": "ethylcyclopentadienyl, C7H9", "cod": "1,5-cyclooctadiene, C8H12"}, "face": "Ir(111)", "about": "Part of a network of reactions for the thermal atomic layer deposition of Ir on itself. The slab was cut from the crystal at rev-vdW-DF2's lattice (a = 3.859 Å), and is 11.1 Å thick, with its lowest 67% of atoms held. In rev-vdW-DF2's tests of this slab with Cl, CO and an adatom, a finer k-mesh than the energies' moved an energy of adsorption by up to 0.02 eV (1.0%), a wider cell (where the site was the same) by 0.05 eV (2.3%), and more held layers by 0.06 eV (2.9%), where the percentages are of those energies' mean size.", "method": "Plane-wave PAW DFT in our DFT code. rev-vdW-DF2 made the structures and vibrations, from starts that learned potentials proposed, and r²SCAN+rVV10, optB88-vdW and RPBE are single points on those structures. optB88-vdW is close kin to rev-vdW-DF2, so their agreement shows little. RPBE has no dispersion, so it binds large fragments too weakly, to the slab and to each other. A star marks what is adsorbed. Energies are electronic, with no zero-point energy unless they say so. PET-MAD ran with D3 dispersion. The slab is Ir150, with its lowest 100 atoms held, in a cell of 1.61 nm² by 32.5 Å, with a dipole correction. Its k-mesh is 2×2 shifted for structures and 3×3 shifted for energies, which are extrapolated from a Gaussian smearing of 0.2 eV. Each energy had a search for lower electronic states. rev-vdW-DF2's also tested for a magnet, and the other methods have spin only where it found one. In a bond or a structure the slab's atoms are marked (s) and the layer's (l), and z is from the slab's highest atom under the layer alone. Atoms count as bonded within 1.22 times the sum of their covalent radii plus 0.1 Å, and hollows of different stacking aren't told apart. Wavenumbers are with the slab held still, so by the reduced mass the stretch of a bond to one of its atoms is too low, by up to about half where that atom is much the lighter. The layer is held still too, so the stretch of a heavy atom's bond to one of its light atoms can be several times too low. The layer's copies are spectators, and whatever the equation names is added to them. Every structure has that same count, which stay whole on the slab but are arranged anew, and its energy is taken against the layer alone, as its own search arranged it, which needn't be the lowest way. What is added can squeeze the spectators into the rest of a small cell, which can cost more than on a wide face at this coverage. Only a metal atom that is added, bare or in a complex, may bond to spectators, and not if one of its ligands is their like. Any other bond to one counts as another species, and so as another step. Whether such a layer would form, or last at a process's temperature, isn't tested here.", "the_layer_alone_in_rev-vdW-DF2": {"copies_by_their_bonds": {"O to 3 Ir": 12}}, "known_errors": ["Against 9 binding energies of H, O and small molecules on Ru, Rh and Ir, derived from measurements, the mean absolute error was 0.33 eV (29% of the mean size) in rev-vdW-DF2, 0.49 (43%) in r²SCAN+rVV10, 0.33 (29%) in optB88-vdW and 0.29 (25%) in RPBE. In rev-vdW-DF2, all of them were too strong. RPBE's error is mostly that of NH₃ and two alkanes, which it binds too weakly or not at all. In rev-vdW-DF2, 7 differences between them of over 0.2 eV (0.61 on average) were 25% off, and 100% had the right sign. So rev-vdW-DF2 missed our pass mark (0.2 eV and 25%, with differences under 50% off and 85% right in sign). Trends between faces are barely tested. No measured case had a halogen, a precursor or a large ligand, or was on Mo or a compound.", "In all 26 whole reactions that were checked against tabulated enthalpies (of metal halides, carbonyls and RuO₄), all four methods put the way from the gaseous precursor to the film too far uphill, by a mean 1.6 to 1.9 eV a molecule (47% to 57% of the mean size). Their spread doesn't show this error, and how it's shared among the steps is unknown.", "That check is of clean faces. Among spectators only two values were checked, water's binding among O on Ru and CO's barrier to burning among O on Rh (with 0.44 of a layer, against the measured 0.5), and the mean absolute error was 0.18 eV (20% of the mean size) in rev-vdW-DF2, 0.33 (37%) in r²SCAN+rVV10, 0.18 (21%) in optB88-vdW and 0.27 (30%) in RPBE. These are too few for a pass.", "A lower arrangement may exist. A fragment that is no step's reactant has seldom had such a start.", "Of 161 random states and tops on covered faces, a search twice as long from another seed found one lower by over 0.1 eV for 29 (18%), by 1.12 eV at most, and only a higher one for 25. It found one for 1 of the 2 that had none.", "In 14 random cases with no spin in the narrower cells, VASP's r²SCAN+rVV10 gave the saddles' heights over their two ends within 0.008 eV of this program's on average (1.0% of their mean size), and 0.04 eV at worst."], "search": "The learned potential PET-MAD relaxed 56 starts, and then 32 changes to the lowest. The starts brought the free molecule down onto the layer or into a hole in it, or took its poses from the clean face, so a lower form may lie behind a barrier. Another learned potential relaxed the lowest again. DFT relaxed 4 of the proposed structures.", "reaction": "Ir(EtCp)(cod)(g) → Ir(EtCp)(cod)*", "its_energy_eV": {"covered": {"rev-vdW-DF2": -1.34, "r²SCAN+rVV10": -1.62, "optB88-vdW": -1.62, "RPBE": 0.29, "range": "1.91 eV, 157% of their mean size (0.28 eV without RPBE)", "signs": "differ, but only by RPBE's"}, "clean": {"rev-vdW-DF2": -1.34, "r²SCAN+rVV10": -1.66, "optB88-vdW": -1.46, "RPBE": 0.24}}, "rise_from_the_clean_face_eV": {"rev-vdW-DF2": -0.01, "r²SCAN+rVV10": 0.04, "optB88-vdW": -0.17, "RPBE": 0.05, "range": "0.22 eV, of values near zero (0.21 eV without RPBE)", "signs": "differ"}, "in_rev-vdW-DF2": {"bonded": "no bond to the slab", "bonded_on_the_clean_face": "C to 1 Ir", "bonds_to_the_slab_Å": "none, and the nearest contact is 2.30 Å", "own_bonds_Å": {"C2–C6": 1.53, "Ir1–C9": 2.27, "C6–C9": 1.5, "Ir1–C10": 2.25, "C9–C10": 1.44, "Ir1–C12": 2.3, "C10–C12": 1.43, "Ir1–C14": 2.25, "C12–C14": 1.43, "Ir1–C16": 2.19, "C9–C16": 1.44, "C14–C16": 1.44, "Ir1–C18": 2.17, "Ir1–C20": 2.14, "C18–C20": 1.43, "C20–C22": 1.51, "C22–C25": 1.54, "Ir1–C28": 2.14, "C25–C28": 1.52, "Ir1–C30": 2.14, "C28–C30": 1.43, "C30–C32": 1.52, "C18–C35": 1.52, "C32–C35": 1.54}, "bader_charge_e": 0.52, "bader_charges_e": {"Ir1": 0.56, "C2": 0.04, "C6": 0.07, "C9": -0.06, "C10": -0.1, "C12": -0.06, "C14": -0.08, "C16": -0.12, "C18": -0.09, "C20": -0.12, "C22": 0.05, "C25": 0.05, "C28": -0.09, "C30": -0.08, "C32": 0.06, "C35": 0.05}, "work_function_eV": {"the_layer_alone": 6.26, "with_it": 4.74}, "wavenumbers_cm-1": "16i 24 26 35 41 64 69 78 86 129 135 163 171 215 236 246 267 292 309 311 361 381 392 407 476 484 505 558 571 576 645 679 685 745 765 785 796 801 811 824 834 849 858 863 881 887 892 919 959 965 967 986 992 1004 1031 1036 1046 1050 1053 1072 1129 1152 1163 1188 1194 1204 1207 1217 1252 1275 1283 1299 1302 1312 1324 1335 1345 1355 1368 1379 1402 1417 1425 1429 1431 1437 1439 1443 1452 1463 2619 2895 2916 2939 2940 2950 2956 2960 2974 2989 2990 2995 3003 3010 3013 3020 3056 3109 3123 3142 3157", "to_the_nearest_spectators_Å": ["H8–O(l) 2.30", "H24–O(l) 2.49", "H19–O(l) 2.49"], "structure_Å": "Ir1 0.00 0.00 4.64; C2 3.23 1.65 5.02; H3 4.17 2.21 4.88; H4 2.44 2.17 4.44; H5 2.95 1.71 6.08; C6 3.39 0.21 4.54; H7 4.22 -0.27 5.09; H8 3.67 0.21 3.48; C9 2.17 -0.65 4.70; C10 1.49 -1.37 3.65; H11 1.75 -1.32 2.59; C12 0.48 -2.20 4.22; H13 -0.18 -2.86 3.66; C14 0.47 -1.97 5.62; H15 -0.20 -2.44 6.34; C16 1.48 -0.99 5.92; H17 1.74 -0.63 6.92; C18 -1.77 0.32 3.42; H19 -1.90 -0.58 2.81; C20 -0.74 1.22 3.04; H21 -0.15 0.95 2.12; C22 -0.71 2.69 3.39; H23 0.28 3.09 3.10; H24 -1.46 3.25 2.80; C25 -0.94 2.94 4.89; H26 -0.39 3.84 5.20; H27 -2.00 3.15 5.09; C28 -0.48 1.77 5.75; H29 0.34 1.99 6.44; C30 -1.36 0.70 6.14; H31 -1.13 0.21 7.10; C32 -2.81 0.57 5.71; H33 -3.14 -0.45 5.98; H34 -3.44 1.27 6.29; C35 -3.00 0.77 4.20; H36 -3.87 0.20 3.85; H37 -3.22 1.82 3.96; O(l) 3.52 0.38 1.19; O(l) -2.02 5.10 1.23; O(l) -0.58 -1.98 1.24"}, "notes": ["Ir(EtCp)(cod)* is bound differently on the clean face (C to 1 Ir), so the two faces' values are of unlike states."], "doubts": ["Some of these results are doubtful; see the notes after them."], "notes_on_the_results": {"doubts": ["Ir(EtCp)(cod)* has no bond to the surface, but a Bader charge of +0.52 e in rev-vdW-DF2. The energy of such a transfer of charge depends on the cell's area, and these functionals tend to overstate it."]}, "run_times": ["a search for a fragment's layers with the learned potential PET-MAD (179 atoms): 2,130 s on 16 vCPUs (AMD EPYC).", "anneals by molecular dynamics, and relaxations with a learned potential, and not DFT (162 atoms): 146 s on one shared H100.", "relaxations with a learned potential, and not DFT, 2 runs (162 to 199 atoms): 1 to 3 s each on one shared H100.", "rev-vdW-DF2 relaxation of a slab in our DFT code, 8 runs (162 to 199 atoms): 179 to 4,096 s each on 16 vCPUs (AMD EPYC, Intel Xeon).", "a run of our DFT code that needed more memory, 3 runs (162 to 199 atoms): 199 to 377 s each on 16 vCPUs (AMD EPYC).", "rev-vdW-DF2 single point on a slab in our DFT code, with a search for lower electronic states, 3 runs (162 to 199 atoms): 723 to 1,131 s each on 32 vCPUs (AMD EPYC, Intel Xeon).", "a search for a fragment's poses with the learned potential PET-MAD (187 atoms): 888 s on 16 vCPUs (AMD EPYC).", "a search for a fragment's poses among spectators with the learned potential PET-MAD, 2 runs (199 atoms): 692 to 904 s each on 16 vCPUs (AMD EPYC, Intel Xeon).", "r²SCAN+rVV10 single point on a slab in our DFT code, with a search for lower electronic states, 2 runs (162 to 199 atoms): 968 to 1,075 s each on 16 vCPUs (AMD EPYC).", "optB88-vdW single point on a slab in our DFT code, with a search for lower electronic states, 2 runs (162 to 199 atoms): 267 to 400 s each on 16 vCPUs (AMD EPYC).", "RPBE single point on a slab in our DFT code, with a search for lower electronic states, 2 runs (162 to 199 atoms): 201 to 312 s each on 16 vCPUs (AMD EPYC).", "rev-vdW-DF2 single point on a slab in our DFT code, with a search for lower electronic states (162 atoms): 91 s on 16 vCPUs (AMD EPYC).", "rev-vdW-DF2 force constants of an adsorbate by finite differences in our DFT code, 7 runs (199 atoms): 2,378 to 3,175 s each on 16 vCPUs (AMD EPYC)."]}